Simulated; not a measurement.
{"formula": "Sr2Pd3AgAs4", "space_group": "P-4m2", "property": "orbital make-up of the electronic states", "method": {"name": "r²SCAN, with Löwdin's projections of the states", "program": "our DFT code", "known_error": "In our tests on 61 crystals, our DFT code and VASP agreed within 0.05 eV on a centre and 1 point on a share nine times in ten, but another choice of orbitals often changes a share by 10 to 60% of itself, and typically moves a centre by 0.1 eV, or by 0.3 for an early metal's d and 0.7 for a metal's p."}, "notes": ["Our DFT code projects the states on free atoms' orbitals, made orthogonal by Löwdin's method, and our own script averages over energy, so counts and shares are approximate.", "A shell's centre is the mean energy of the middle 80% of its filled states, over all its element's atoms, and its marks are the means around their 10% and 90% points. Its count includes its share of the bonds, so a formally empty shell has one too.", "Energies are from the Fermi level, and states are counted down to −12 eV, or −17 for As 4s and As 4p. A shell may have gaps between its marks, so its centre is a mean and needn't be a level. Weight in a distant band can pull a mark far out, and the centre too.", "Densities of states are of both spins, and are converged to about 5%, except beside narrow peaks and in dips. Those at the Fermi level are averaged over about 0.1 eV, so beside a steep edge they take in its tail.", "The rest of the states lies in shells that aren't named, such as most elements' outer s, or in no orbital, as between the atoms. Most metals' empty p shells aren't projected on, so their neighbours' counts and shares take in part of that weight.", "The empty d shell of Sr is projected on for the shares, and not for the counts.", "The d shell of Sr is wide enough to take in part of the neighbours' states, so its weight at the Fermi level can be too high."], "structure": {"cell": {"a": 4.459, "c": 10.284}, "sites": [["Sr", "2g", 0, 0.5, 0.2529], ["Pd", "1a", 0, 0, 0], ["Pd", "2g", 0, 0.5, 0.6161], ["Ag", "1b", 0.5, 0.5, 0], ["As", "1c", 0.5, 0.5, 0.5], ["As", "1d", 0, 0, 0.5], ["As", "2g", 0, 0.5, 0.859]], "relaxed_in": "r²SCAN", "starting_structure": "a calculated one from the Alexandria database"}, "values": {"filled_shells": {"Pd 4d": {"electrons_per_atom": 9.3, "centre_eV": -3.34, "lower_mark_eV": -5.2, "upper_mark_eV": -1.4}, "Ag 4d": {"electrons_per_atom": 9.8, "centre_eV": -4.99, "lower_mark_eV": -5.6, "upper_mark_eV": -3.3}, "As 4s": {"electrons_per_atom": 1.7, "centre_eV": -11.11, "lower_mark_eV": -12.4, "upper_mark_eV": -4.9}, "As 4p": {"electrons_per_atom": 3.9, "centre_eV": -3.33, "lower_mark_eV": -5.8, "upper_mark_eV": -0.6}}, "states_at_the_fermi_level_per_eV_per_atom": 0.3, "mean_states_per_eV_per_atom_in_ranges_from_the_fermi_level": {"−1.5 to 0 eV": 0.57, "−0.3 to 0 eV": 0.39, "0 to 0.3 eV": 0.3, "0 to 1.5 eV": 0.31}, "shares_at_the_fermi_level_percent": {"As 4p": 49, "Pd 4d": 26, "Sr 4d": 12, "As 4s": 4, "Ag 4d": 3, "the rest": 7}, "states_at_the_fermi_level_per_eV_per_atom_of_its_element": {"Sr 4d": 0.18, "Pd 4d": 0.26, "Ag 4d": 0.082, "As 4s": 0.031, "As 4p": 0.36}}, "ground_state": {"method": "r²SCAN", "program": "our DFT code", "energy_above_hull_meV_per_atom": 21, "magnetic_order": "none"}, "notes_on_the_results": {"notes": ["Within 1.5 eV of the Fermi level the density of states, per eV and atom and averaged over about 0.1 eV, is highest (0.69) at −1.25 eV. Within 1.5 eV of the Fermi level it is lowest (0.15) at the upper end of that range."]}, "run_times": {"this_property": ["Our DFT code, r²SCAN single point with density of states, 2 runs (10 atoms, 256 k-points, 1,575-point k-mesh for the density of states): 38 s each on 16 vCPUs (AMD EPYC).", "Of these, the runs added for the analysis of the shells (methods run: r²SCAN) used 10 vCPU-minutes.", "Of these, the runs added for the analysis of the Fermi level (methods run: r²SCAN) used 10 vCPU-minutes.", "A calculation may also rest on runs that weren't added for it."]}}